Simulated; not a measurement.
{"formula": "BaThBr6", "space_group": "Pmma", "property": "electric field gradients and quadrupole couplings", "method": {"name": "r²SCAN+rVV10", "program": "dft", "known_error": "In our tests on 74 crystals, 83 quadrupole couplings of various elements lay typically 10% from the measured ones, and within 25% four times in five, though small ones can be far off."}, "notes": ["The gradients are for atoms at rest. Vzz is the tensor's principal value of largest size. A coupling is the size of eQVzz/h, for the isotope's tabulated quadrupole moment Q (Stone, IAEA, INDC(NDS)-0833, 2021). A site's number counts its element's sites in the structure's order.", "Spin–orbit coupling is left out, which can move the gradients at and beside Th. In our tests it moved some heavy elements' by next to nothing, and Bi's in Bi₂Se₃ by over half.", "We haven't compared a gradient at Th with measurement, so the known error doesn't cover it.", "The remaining notes are on the crystal's structure and ground state.", "The gap of a halide in r²SCAN+rVV10 is typically 25 to 35% too narrow, by our tests.", "With spin–orbit coupling a gap in r²SCAN+rVV10 is usually too narrow, so it needn't be nearer the real one than the gap without."], "structure": {"cell": {"a": 9.434, "b": 4.545, "c": 11.584}, "sites": [["Ba", "2e", 0.25, 0, 0.2472], ["Th", "2f", 0.25, 0.5, 0.7682], ["Br", "2e", 0.25, 0, 0.5899], ["Br", "2f", 0.25, 0.5, 0.0405], ["Br", "4i", 0.0717, 0, 0.8622], ["Br", "4j", 0.0366, 0.5, 0.3497]], "relaxed_in": "r²SCAN+rVV10", "starting_structure": "a calculated one from the Materials Project"}, "values": {"sites": {"Ba": {"Vzz_1e21_V_per_m2": 5.67, "asymmetry": 0.41, "isotope": "137Ba", "quadrupole_coupling_size_MHz": 32.4, "highest_NQR_line_MHz": 16.6}, "Th": {"Vzz_1e21_V_per_m2": 11.0, "asymmetry": 0.36, "isotope": "229Th", "quadrupole_coupling_size_MHz": 828, "highest_NQR_line_MHz": 242}, "Br1": {"Vzz_1e21_V_per_m2": -22.0, "asymmetry": 0.17, "Vzz_axis": "along a", "isotope": "79Br", "quadrupole_coupling_size_MHz": 164, "highest_NQR_line_MHz": 82.5}, "Br2": {"Vzz_1e21_V_per_m2": 19.1, "asymmetry": 0.22, "Vzz_axis": "along c (towards a neighbouring Th)", "isotope": "79Br", "quadrupole_coupling_size_MHz": 142, "highest_NQR_line_MHz": 71.7}, "Br3": {"Vzz_1e21_V_per_m2": -18.1, "asymmetry": 0.28, "Vzz_axis": "at 86° to its shortest bond (to Th)", "isotope": "79Br", "quadrupole_coupling_size_MHz": 135, "highest_NQR_line_MHz": 68.4}, "Br4": {"Vzz_1e21_V_per_m2": 15.7, "asymmetry": 0.01, "Vzz_axis": "towards a neighbouring Th", "isotope": "79Br", "quadrupole_coupling_size_MHz": 117, "highest_NQR_line_MHz": 58.6}}}, "ground_state": {"method": "r²SCAN+rVV10", "program": "dft", "energy_above_hull_meV_per_atom": 45, "magnetic_order": "none"}, "notes_on_the_results": {"notes": ["By Löwdin's projections, Br1's p orbital along the axis of Vzz holds 1.90 electrons, and the two across it 1.72 each on average; Br2's p orbital along the axis of Vzz holds 1.70 electrons, and the two across it 1.87 each on average; Br3's p orbital along the axis of Vzz holds 1.86 electrons, and the two across it 1.71 each on average. These counts move charge from anions to cations, so they compare only between sites with like neighbours, and to about 0.03 electron. In our tests an imbalance of under 0.2 electron followed the gradient poorly."]}, "run_times": {"this_property": ["r²SCAN+rVV10 single point with electric field gradients (16 atoms, 84 k-points): 15 s on 16 vCPUs (AMD EPYC).", "r²SCAN+rVV10 single point (16 atoms, 84 k-points): 10 s on 16 vCPUs (AMD EPYC).", "Together these used 6.7 vCPU-minutes."]}}